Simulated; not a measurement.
{"material": "amorphous SiO₂/largely crystalline HfO₂ with an oxide layer of 50% Ba and 50% Bi", "family": "dipole layers between amorphous silica and largely crystalline hafnia", "design": {"dopant": "Ba", "codopant": "Bi", "share": 50}, "added_cations_1e14_per_cm2": {"Ba": 3.63, "Bi": 3.63}, "method": "Learned potentials made this structure. NEP89 quenched the two films, and PET-MAD relaxed them, and then, with every mass set to 25 u, melted the middle of the stack at 5000 K, held it at 3200 K for 4.5 ps, cooled it to 1400 K in 9 ps and then to 100 K, and relaxed it. r²SCAN at 500 eV (PAW, Γ point, dipole correction) then relaxed it for up to 12 steps, towards 0.12 eV/Å. Atoms tagged 0 stayed where the potentials put them, and those tagged 2 moved as one body. The undoped stacks' and crystalline oxides' values were calculated beforehand in the DFT code, with the same PAW files. A threshold shift is the vacuum step of a blank, which is the same stack with a layer of HfO₂, less this stack's.", "check_against_measurements": "This method missed its check: for six elements, differences between mean shifts were 0.32 V off, where 0.25 was allowed and predicting no change gives 0.44. That supports a large change's direction, and not its size. The other quantities are unchecked. No measured shift was compared for Ba. No measured shift was compared for Bi.", "limits": "There is no silicon channel, gate metal or fixed charge, and the layer was put at the interface by hand. The potentials have no explicit long-range electrostatics. PET-MAD's energies favour large dipoles more than r²SCAN's do, so it probably exaggerates differences between layers. The slab's free faces can set its gap. The melt's height is fixed by an assumed volume for each oxide, which the added thickness mostly repeats.", "note": "This is one small glass. Its step scatters from glass to glass by 0.6 to 1.2 V, depending on the layer, so only the mean of many is a prediction. A state's shares are as the DFT code divides it among the atoms, and another division would give other shares.", "zero_of_the_shifts": "The blank only adds HfO₂ to HfO₂, which should shift nothing, yet its vacuum step lies 0.26 ± 0.05 V from that of the stack with no layer, for an unknown cause. So the zero of these shifts is unsure by about that much, and those from the blank were mostly more negative than the measured ones.", "threshold_shift_of_all_cells_V": {"mean": -1.156, "standard_error": 0.077, "cells": 127, "mean_from_the_stack_with_no_layer": -0.893}, "r2SCAN": {"vacuum_step_hafnia_less_silica_eV": -0.4, "slab_gap_eV": 3.877, "highest_filled_state_shares": {"O": 0.95, "Si": 0.0, "Hf": 0.04, "Bi": 0.0, "Ba": 0.0}, "lowest_empty_state_shares": {"O": 0.44, "Si": 0.02, "Hf": 0.04, "Bi": 0.49, "Ba": 0.02}, "threshold_shift_V": -0.598, "largest_force_left_eV_per_angstrom": 0.104, "dopants": {"Ba": {"effective_coordination_number": 5.59, "oxygen_bond_angstrom": 2.678, "share_of_its_oxygens_on_Si": 0.55, "share_of_its_oxygens_on_Hf": 0.45}, "Bi": {"effective_coordination_number": 4.03, "oxygen_bond_angstrom": 2.215, "share_of_its_oxygens_on_Si": 0.69, "share_of_its_oxygens_on_Hf": 0.15}}, "Si_O_Si_bridges": 42, "oxygens_on_one_Si": 12, "O_O_bonds": 0}, "structure_from_the_learned_potentials": {"cell_angstrom": [10.5, 10.5, 30.0], "elements": "O O Si Si Si Si O Si O O O Si O O O O O O O O Si Si Si Si O O O O O O O Si O O O O O O Si O Si O O O Si Si Si Si O O Si Si Si O O O Si O O O O O O Si Si Si O O O O O O Hf O O O Hf O Hf O O Hf Hf O Hf O O O O Hf O Hf Hf O O O O O O O O O O O O O O O O Hf O O Hf Hf O Hf O O O O Hf Hf Hf O Hf Hf Hf Hf O O O O O O Hf O O O O Hf Hf O O Hf O O O Bi O Ba O O O Ba O Bi O Bi O Ba Ba Bi", "tags": "010000111110011101010010010000100010011011011011111011111011000100110000112111222221222122211122112221212111111212222112121212211211222112112121111111111111111111", "positions_angstrom": [[1.488, 1.186, 7.07], [3.389, 1.295, 10.114], [5.208, 3.607, 6.415], [2.001, 6.512, 8.636], [0.108, 1.765, 7.765], [2.524, 10.424, 6.845], [8.816, 2.222, 10.768], [10.11, 9.549, 14.384], [2.46, 3.486, 11.025], [5.445, 9.395, 13.019], [3.16, 1.62, 12.733], [10.142, 4.735, 8.065], [2.964, 9.984, 8.363], [7.15, 9.804, 11.006], [4.707, 9.622, 10.355], [10.042, 9.274, 12.76], [0.076, 7.246, 5.271], [8.869, 7.02, 13.354], [6.92, 10.474, 6.283], [9.645, 10.346, 10.26], [5.449, 0.636, 6.617], [6.545, 5.991, 6.556], [3.67, 4.475, 11.453], [3.738, 6.014, 6.28], [5.057, 3.62, 8.031], [6.783, 3.846, 9.986], [7.717, 6.801, 5.8], [5.443, 2.107, 5.938], [2.614, 6.814, 5.447], [1.752, 9.341, 5.913], [2.298, 7.187, 10.061], [5.653, 4.68, 9.094], [9.348, 0.839, 7.256], [1.266, 7.563, 7.639], [8.935, 7.948, 10.74], [9.539, 5.99, 7.244], [3.376, 6.123, 7.864], [5.753, 7.418, 11.46], [8.327, 3.828, 10.538], [9.103, 8.836, 6.386], [5.754, 9.017, 11.44], [0.433, 1.884, 9.3], [10.342, 3.314, 7.285], [4.988, 1.816, 14.481], [3.883, 2.743, 13.805], [9.23, 7.217, 6.2], [2.448, 1.888, 11.303], [9.697, 7.782, 12.195], [4.514, 5.018, 10.189], [9.212, 4.472, 9.362], [10.154, 1.321, 10.576], [4.172, 0.146, 9.242], [2.15, 7.1, 11.676], [2.852, 3.492, 14.714], [8.413, 4.365, 12.023], [0.57, 6.949, 11.97], [8.357, 6.52, 14.845], [7.96, 9.428, 8.48], [0.91, 1.37, 11.609], [0.671, 8.474, 14.964], [6.523, 4.466, 5.989], [3.907, 4.44, 5.852], [3.986, 0.092, 6.097], [8.402, 9.34, 10.061], [1.427, 7.761, 6.023], [8.323, 10.082, 7.054], [4.587, 3.746, 12.598], [2.951, 5.744, 12.155], [5.176, 6.732, 6.089], [1.083, 5.178, 8.676], [6.45, 5.825, 8.207], [5.37, 0.556, 8.236], [7.507, 1.783, 20.467], [2.281, 9.035, 17.352], [7.489, 4.286, 22.907], [4.426, 8.274, 15.46], [5.627, 9.689, 19.464], [9.256, 5.655, 21.056], [7.49, 8.067, 24.286], [0.494, 6.82, 22.704], [3.989, 4.292, 22.916], [5.74, 5.402, 23.19], [3.988, 8.07, 24.291], [9.922, 9.094, 17.551], [5.74, 0.158, 23.198], [0.49, 4.291, 22.916], [9.239, 1.521, 24.678], [4.141, 3.182, 18.871], [2.238, 1.526, 24.686], [3.989, 2.822, 24.31], [5.74, 1.523, 24.676], [0.364, 6.821, 20.463], [7.484, 6.718, 20.574], [5.752, 2.929, 20.911], [2.24, 9.218, 24.722], [2.239, 3.97, 24.729], [7.115, 2.892, 18.775], [3.656, 8.448, 19.445], [9.236, 3.966, 24.728], [0.492, 9.545, 22.906], [3.982, 1.573, 22.723], [5.908, 8.066, 20.59], [2.238, 6.776, 24.669], [5.743, 0.426, 21.067], [7.488, 1.568, 22.721], [8.903, 8.014, 20.119], [6.926, 7.265, 15.125], [8.639, 2.178, 14.147], [5.646, 5.536, 21.056], [5.737, 4.223, 19.342], [9.467, 6.657, 16.019], [3.977, 6.821, 22.705], [0.568, 7.618, 16.827], [0.491, 8.068, 24.291], [5.742, 9.214, 24.718], [2.24, 0.164, 23.204], [7.49, 9.541, 22.9], [0.415, 6.329, 18.543], [8.609, 9.673, 14.955], [3.988, 9.545, 22.906], [2.195, 9.967, 19.213], [0.489, 2.821, 24.31], [3.9, 1.961, 20.527], [9.241, 6.771, 24.658], [9.455, 9.736, 19.339], [9.239, 5.402, 23.19], [2.239, 5.408, 23.195], [4.074, 6.802, 20.541], [10.398, 3.249, 16.047], [5.742, 3.968, 24.728], [7.521, 0.064, 19.138], [2.296, 0.411, 21.064], [5.738, 6.774, 24.656], [0.491, 1.573, 22.723], [7.489, 2.819, 24.306], [0.834, 8.738, 20.043], [9.288, 0.397, 21.091], [9.238, 9.211, 24.716], [7.152, 5.71, 18.929], [0.466, 1.888, 20.69], [9.241, 0.158, 23.199], [4.326, 6.018, 18.672], [7.488, 6.815, 22.702], [3.805, 7.643, 17.36], [5.738, 8.684, 17.674], [0.326, 0.496, 14.746], [2.227, 6.053, 20.95], [9.72, 3.952, 13.826], [4.021, 0.478, 19.049], [6.701, 1.67, 12.662], [2.372, 6.542, 16.56], [0.544, 0.721, 18.989], [2.104, 2.943, 20.509], [9.117, 4.468, 18.039], [9.289, 2.844, 20.295], [6.452, 9.234, 15.705], [8.108, 4.918, 14.76], [4.771, 7.186, 13.417], [2.929, 8.192, 12.573], [2.394, 4.019, 17.119], [2.838, 10.142, 14.496], [9.377, 1.425, 15.984]]}, "structure_after_r2SCAN": {"cell_angstrom": [10.5, 10.5, 30.0], "elements": "O O Si Si Si Si O Si O O O Si O O O O O O O O Si Si Si Si O O O O O O O Si O O O O O O Si O Si O O O Si Si Si Si O O Si Si Si O O O Si O O O O O O Si Si Si O O O O O O Hf O O O Hf O Hf O O Hf Hf O Hf O O O O Hf O Hf Hf O O O O O O O O O O O O O O O O Hf O O Hf Hf O Hf O O O O Hf Hf Hf O Hf Hf Hf Hf O O O O O O Hf O O O O Hf Hf O O Hf O O O Bi O Ba O O O Ba O Bi O Bi O Ba Ba Bi", "tags": "010000111110011101010010010000100010011011011011111011111011000100110000112111222221222122211122112221212111111212222112121212211211222112112121111111111111111111", "positions_angstrom": [[1.488, 1.186, 7.07], [3.449, 1.31, 10.132], [5.208, 3.607, 6.415], [2.001, 6.512, 8.636], [0.108, 1.765, 7.765], [2.524, 10.424, 6.845], [8.926, 2.406, 10.906], [9.844, 10.022, 14.163], [2.521, 3.558, 10.948], [5.379, 9.634, 12.974], [3.197, 1.791, 12.73], [10.142, 4.735, 8.065], [2.964, 9.984, 8.363], [7.144, 9.871, 10.996], [4.715, 9.58, 10.304], [9.959, 9.582, 12.571], [0.076, 7.246, 5.271], [8.796, 7.352, 13.306], [6.92, 10.474, 6.283], [9.572, 10.526, 10.164], [5.449, 0.636, 6.617], [6.545, 5.991, 6.556], [3.684, 4.574, 11.45], [3.738, 6.014, 6.28], [5.057, 3.62, 8.031], [6.781, 3.815, 9.961], [7.717, 6.801, 5.8], [5.443, 2.107, 5.938], [2.614, 6.814, 5.447], [1.752, 9.341, 5.913], [2.261, 7.21, 10.052], [5.653, 4.68, 9.094], [9.348, 0.839, 7.256], [1.266, 7.563, 7.639], [8.993, 8.061, 10.671], [9.539, 5.99, 7.244], [3.376, 6.123, 7.864], [5.799, 7.516, 11.622], [8.31, 3.944, 10.544], [9.103, 8.836, 6.386], [5.745, 9.107, 11.468], [0.445, 1.967, 9.291], [10.342, 3.314, 7.285], [5.058, 1.92, 14.454], [3.95, 2.877, 13.823], [9.23, 7.217, 6.2], [2.507, 1.976, 11.28], [9.699, 8.02, 12.155], [4.551, 5.104, 10.191], [9.187, 4.522, 9.34], [10.189, 1.43, 10.592], [4.172, 0.146, 9.242], [2.137, 7.184, 11.672], [2.949, 3.652, 14.743], [8.297, 4.649, 11.951], [0.561, 7.15, 12.033], [8.155, 7.007, 14.786], [7.96, 9.428, 8.48], [0.993, 1.393, 11.569], [0.332, 8.926, 14.826], [6.523, 4.466, 5.989], [3.907, 4.44, 5.852], [3.986, 0.092, 6.097], [8.394, 9.437, 10.045], [1.427, 7.761, 6.023], [8.323, 10.082, 7.054], [4.617, 3.877, 12.597], [2.894, 5.805, 12.14], [5.176, 6.732, 6.089], [1.083, 5.178, 8.676], [6.45, 5.825, 8.207], [5.37, 0.556, 8.236], [7.228, 2.55, 20.264], [1.994, 9.728, 17.139], [7.206, 5.104, 22.698], [4.23, 8.632, 15.293], [5.335, 10.471, 19.238], [8.966, 6.438, 20.863], [7.207, 8.885, 24.076], [0.212, 7.638, 22.495], [3.707, 5.11, 22.707], [5.458, 6.22, 22.981], [3.705, 8.888, 24.082], [9.622, 9.844, 17.326], [5.457, 0.976, 22.989], [0.207, 5.109, 22.707], [8.957, 2.339, 24.469], [3.897, 3.936, 18.663], [1.956, 2.344, 24.477], [3.707, 3.64, 24.1], [5.457, 2.341, 24.467], [0.075, 7.6, 20.301], [7.21, 7.484, 20.361], [5.484, 3.72, 20.718], [1.957, 10.036, 24.513], [1.957, 4.788, 24.52], [6.841, 3.63, 18.576], [3.344, 9.206, 19.273], [8.953, 4.784, 24.518], [0.21, 10.363, 22.697], [3.699, 2.391, 22.514], [5.636, 8.843, 20.338], [1.955, 7.594, 24.46], [5.441, 1.219, 20.842], [7.205, 2.386, 22.512], [8.626, 8.786, 19.92], [6.714, 7.767, 14.914], [8.438, 2.692, 14.124], [5.382, 6.325, 20.853], [5.479, 4.988, 19.143], [9.157, 7.267, 16.017], [3.695, 7.639, 22.496], [0.273, 8.281, 16.763], [0.209, 8.886, 24.082], [5.459, 10.032, 24.508], [1.957, 0.982, 22.994], [7.207, 10.359, 22.69], [0.114, 7.02, 18.416], [8.3, 10.236, 14.549], [3.705, 10.363, 22.697], [1.908, 10.728, 18.99], [0.207, 3.639, 24.101], [3.63, 2.729, 20.317], [8.958, 7.589, 24.449], [9.161, 10.496, 19.134], [8.957, 6.22, 22.981], [1.956, 6.226, 22.986], [3.804, 7.586, 20.368], [10.243, 3.707, 15.99], [5.46, 4.786, 24.519], [7.232, 0.814, 18.926], [2.001, 1.19, 20.841], [5.455, 7.592, 24.447], [0.209, 2.391, 22.514], [7.207, 3.637, 24.097], [0.541, 9.507, 19.817], [9.013, 1.17, 20.866], [8.956, 10.029, 24.507], [6.906, 6.46, 18.72], [0.199, 2.648, 20.468], [8.958, 0.976, 22.99], [4.069, 6.759, 18.507], [7.205, 7.632, 22.493], [3.517, 8.308, 17.23], [5.351, 9.489, 17.442], [0.091, 0.949, 14.518], [1.951, 6.844, 20.768], [9.516, 4.438, 13.802], [3.714, 1.251, 18.835], [6.727, 1.743, 12.583], [2.067, 7.203, 16.448], [0.261, 1.482, 18.744], [1.825, 3.713, 20.261], [8.85, 5.13, 17.846], [9.018, 3.61, 20.105], [6.146, 9.812, 15.407], [7.92, 5.402, 14.779], [4.738, 7.308, 13.512], [2.933, 8.289, 12.521], [2.153, 4.625, 16.948], [2.525, 10.319, 14.285], [9.241, 1.873, 15.901]]}, "run_times": ["melt and quench of 2 cells with the learned potential PET-MAD, 64 runs (162 atoms): 2,281 to 5,493 s each on 4 vCPUs (AMD EPYC, Intel Xeon).", "r²SCAN relaxation, 128 runs (162 atoms): 98 to 1,058 s each on 16 vCPUs (AMD EPYC, Intel Xeon).", "HSE06 single point, 4 runs (162 atoms): 398 to 1,083 s each on 16 vCPUs (AMD EPYC, Intel Xeon)."]}